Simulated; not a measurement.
{"material": "amorphous Zn₅₇Sn₂₉Mg₁₄ oxide", "family": "amorphous oxide semiconductors", "design": {"base": "Zn", "second": "Sn", "second_percent": 29, "third": "Mg", "third_percent": 14, "fourth": null, "fourth_percent": 0}, "nominal_atomic_percent": {"Mg": 6.11, "O": 56.33, "Sn": 12.66, "Zn": 24.89}, "method": "The learned potential PET-MAD-S 1.6 cooled 6 melts of about 100 atoms (starting temperature 2800 to 3700 K) at 62 to 190 K/ps, with its pressure corrected to DFT's, to 45% of their starting temperature, and then to 300 K in a few ps. r²SCAN+rVV10 then relaxed each glass's atoms and volume at 0 K. Springs kept the hot anions from pairing. So fast a quench leaves more disorder than a real glass has, and the composition may really crystallise or unmix. VASP then calculated the cells in r²SCAN+rVV10 at one k-point, without spin. A cell counts as relaxed if no force is over 0.15 eV/Å. A learned potential proposes how the ions follow a strain or a field, and directions in which it slides are pinned. That can leave one cell's modulus a fifth too high. The moduli are Voigt's averages, an upper bound. Neighbours are counted within 1.32 times the cation's usual distance to its three nearest anions, and their means are over the cations. The mean bond length averages each kind of bond's median. The formation energy is from the elements' crystals and molecules, whose runs had their own cutoff and k-meshes, with no correction. The electrons' responses are plain r²SCAN's. ε∞ is from our DFT code, by perturbation theory on a 3×3×3 mesh, with the cells as VASP had relaxed them. The ions' part of κ is VASP's, with Born charges from a finite field at one k-point. The spectrum is VASP's, of independent electrons on a 3×3×3 mesh, with the empty bands raised by HSE06's shift. Tauc's line is fitted where α is 30,000 to 200,000 per cm, and no gap is given where it ends well below the cells' lowest transitions. The index is at 633 nm, from our DFT code's ε∞, with that spectrum's dispersion.", "check_against_measurements": {"summary": "Against measurements on dense films and bulk glasses of oxides and oxynitrides, this method's mean error, and its root-mean-square error in a change, were: density 1% low and 5% (45 cases); Young's modulus 18% low and 21% (29 cases); index 1% high and 3% (34 cases); dielectric constant κ 3% low and 37% (76 cases); Tauc gap 13% low and 23% (31 cases, and 1 with no value). Over amorphous materials of all sorts, they were 1% high and 2% for 50 bond lengths, and 1% high and 13% for 53 coordination numbers. No formation energy or thermal conductivity was compared. Those cases had ε∞ from VASP's finite field at one k-point, so the index and κ with our DFT code's ε∞ haven't been compared with measurements.", "properties": {"density": {"bar": "met", "least_change_taken_as_resolved": "12%"}, "Young's modulus": {"bar": "missed, with an error in a change of 21% (23% among films), against a bar of 11% and 64% for predicting no change", "least_change_taken_as_resolved": "26%"}, "refractive index": {"bar": "missed, with an error in a change of 4.1% among films, against a bar of 3.5% and 19% for predicting no change", "least_change_taken_as_resolved": "7%"}, "dielectric constant κ": {"bar": "missed, with an error in a change of 37% (45% among films), against a bar of 15% and 90% for predicting no change", "least_change_taken_as_resolved": "57%"}, "mean bond length": {"bar": "missed, with an error in a change of 2.7% among films, against a bar of 2% and 22% for predicting no change", "least_change_taken_as_resolved": "4%"}, "mean coordination number": {"bar": "missed, with an error in a change of 13% (15% among films), against a bar of 10% and 69% for predicting no change", "least_change_taken_as_resolved": "17%"}}}, "density_g_per_cm3": {"mean": 5.735, "standard_error": 0.024, "cells": 6}, "youngs_modulus_gpa": {"mean": 109.45, "standard_error": 2.549, "cells": 6}, "refractive_index": {"mean": 2.072, "standard_error": 0.009, "cells": 4}, "static_dielectric_constant": {"mean": 14.42, "standard_error": 0.496, "cells": 4}, "mean_coordination": {"mean": 4.837, "standard_error": 0.025, "cells": 6}, "mean_bond_length_angstrom": {"mean": 2.027, "standard_error": 0.002, "cells": 6}, "formation_energy_ev_per_atom": {"mean": -1.805, "standard_error": 0.008, "cells": 6}, "reuss_lower_bound_on_youngs_modulus_gpa": 99.563, "neighbours": {"Mg": {"O": {"number": 4.892, "median_distance_angstrom": 2.029}}, "O": {"Mg": {"number": 0.534, "median_distance_angstrom": 2.029}, "Sn": {"number": 1.28, "median_distance_angstrom": 2.067}, "Zn": {"number": 1.938, "median_distance_angstrom": 2.0}}, "Sn": {"O": {"number": 5.711, "median_distance_angstrom": 2.067}}, "Zn": {"O": {"number": 4.38, "median_distance_angstrom": 2.0}}}, "notes_on_the_results": {"remarks": ["1 of the 6 melts showed Bragg peaks at first, and ended amorphous only when cooled again, faster.", "HSE06's highest filled and lowest empty levels at Γ, which may be a defect's, lie 2.31, 2.54, 2.34, 2.40 eV apart in the cells. It puts the six levels on each side of the gap 1.21 eV further apart, on average, than r²SCAN does.", "No Tauc gap is given, since the fitted line ends below the cells' lowest transitions.", "The cells' own indices are 2.071, 2.048, 2.078, 2.091, and those cells' mean density is 5.722 g/cm³."]}, "run_times": ["r²SCAN response to a field in our DFT code, 4 runs (98 to 101 atoms): 28 to 33 s each on one H100."]}